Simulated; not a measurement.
{"formula": "Y3Zn4Ga4", "space_group": "Immm", "property": "surface energy and work function", "of": {"face": "(1 2 1)", "termination": "Zn, with Ga at 0.19 Å beneath it as cut"}, "method": {"name": "r²SCAN on a slab", "program": "dft", "known_error": "In our r²SCAN tests, work functions were 0.2 eV too low on average and up to 0.7 (37 faces of 16 crystals), and five elements' mean surface energies within 21% of measurement; compounds' are untested."}, "notes": ["The surface stress is rough: in our test on one face of a metal, it went from 0.8 to 1.9 N/m with the mesh and the thickness.", "The cut breaks 12.6 Y–Zn (3.06 to 3.43 Å), 10.1 Y–Ga (3.02 to 3.08 Å), 7.6 Zn–Ga (2.61 to 2.69 Å), 2.5 Zn–Zn (2.53 Å) and 1.3 Ga–Ga (2.51 Å) bonds per nm², for the two new faces together.", "The slab is bare and stoichiometric. A learned potential (PET-OMat) chose its cut and starting positions, from which r²SCAN relaxed it. A reconstruction may have been missed, and no other thickness was tried."], "values": {"surface_energy_J_per_m2": 1.23, "work_function_eV": 3.98, "tensile_surface_stress_averaged_over_directions_N_per_m": 1.1, "outer_atoms_move_out_from_slab_middle_A": {"Zn": -0.2}}, "structure": {"cell": {"a": 4.293, "b": 6.762, "c": 14.267}, "sites": [["Y", "2a", 0, 0, 0], ["Y", "4j", 0.5, 0, 0.3726], ["Zn", "8l", 0, 0.3127, 0.335], ["Ga", "4h", 0, 0.1858, 0.5], ["Ga", "4i", 0, 0, 0.2189]], "relaxed_in": "r²SCAN", "starting_structure": "a guess, made by putting other elements into another crystal's structure, and relaxing or resizing it with learned potentials", "slab": {"atoms": 44, "thickness_A": 10.4, "surface_cell": {"a": 8.18, "b": 10.19, "gamma": 107.9}}}, "ground_state": {"method": "r²SCAN", "program": "dft", "energy_above_hull_meV_per_atom": 0, "magnetic_order": "none"}, "run_times": {"this_property": ["The learned potential PET-OMat, first guess at the structure, which DFT may not use (11 atoms): 11 s on 4 vCPUs (AMD EPYC).", "The learned potential PET-OMat, screening and relaxations of candidate slabs, 3 runs (at most 112 atoms): from 56 s (1 face) to 7.3 min (13 faces) on 16 vCPUs, summing to 9.2 min.", "r²SCAN relaxation in a fixed cell, 3 runs (cell with vacuum): from 41 s (22 atoms, 54 k-points, 4 steps) to 2.7 min (44 atoms, 20 k-points, 6 steps) on 16 vCPUs (Intel Xeon), summing to 5.1 min.", "r²SCAN single point, 6 runs: from 28 s (22 atoms, 104 k-points, cell with vacuum) to 2.5 min (44 atoms, 42 k-points, cell with vacuum) on 16 vCPUs (Intel Xeon), summing to 7.5 min.", "Together these used 5.8 vCPU-hours.", "These runs were for 3 cuts of its faces together."]}}